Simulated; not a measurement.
{"formula": "Lu3Ni2Ge3", "space_group": "Cmcm", "property": "Bader charges", "method": {"name": "r²SCAN, with Bader's analysis of the density", "program": "our DFT code", "known_error": "In our tests on over 100 crystals, our DFT code's and VASP's mean charges of an element differed by 0.01 e in the median, and by about 0.3 e at most, in perchlorates, where our DFT code's match a calculation with all the electrons."}, "notes": ["Sites are numbered by element in the order of the structure's list, and are given only where an element's atoms differ by 0.05 e or more.", "A Bader charge is not an oxidation state: in a salt it's usually smaller, and in an alloy it also counts how the atoms share the space.", "Our own script averages the atoms' charges, and gives any maximum of the density on a bond between two like atoms of a non-metal or metalloid to those atoms.", "Electrons between the atoms, as in an electride, count as an atom's unless the density has a maximum there."], "values": {"mean_charges_e": {"Lu": 1.59, "Ni": -0.75, "Ge": -1.09}, "charges_of_unlike_sites_e": {"Ge1": -1.59, "Ge2": -0.84}, "mean_basin_volumes_Å3": {"Lu": 14.9, "Ni": 16.2, "Ge": 21.7}}, "structure": {"cell": {"a": 4.121, "b": 10.039, "c": 13.744}, "sites": [["Lu", "4c", 0, 0.1355, 0.25], ["Lu", "8f", 0, 0.4126, 0.1091], ["Ni", "8f", 0, 0.2984, 0.6003], ["Ge", "4c", 0, 0.8388, 0.25], ["Ge", "8f", 0, 0.1223, 0.0385]], "relaxed_in": "r²SCAN", "starting_structure": "a calculated one from the Materials Project"}, "ground_state": {"method": "r²SCAN", "program": "our DFT code", "energy_above_hull_meV_per_atom": 0, "magnetic_order": "none"}, "run_times": {"this_property": ["Our DFT code, r²SCAN single point with Bader charges (16 atoms, 300 k-points): 41 s on 16 vCPUs (AMD EPYC)."]}}